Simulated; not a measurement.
{"formula": "Y3NiGa5", "space_group": "P-62m", "property": "Bader charges", "method": {"name": "r²SCAN, with Bader's analysis of the density", "program": "our DFT code", "known_error": "In our tests on over 100 crystals, our DFT code's and VASP's mean charges of an element differed by 0.01 e in the median, and by about 0.3 e at most, in perchlorates, where our DFT code's match a calculation with all the electrons."}, "notes": ["Sites are numbered by element in the order of the structure's list, and are given only where an element's atoms differ by 0.05 e or more.", "A Bader charge is not an oxidation state: in a salt it's usually smaller, and in an alloy it also counts how the atoms share the space.", "Our own script averages the atoms' charges, and gives any maximum of the density on a bond between two like atoms of a non-metal or metalloid to those atoms.", "Electrons between the atoms, as in an electride, count as an atom's unless the density has a maximum there."], "values": {"mean_charges_e": {"Y": 1.57, "Ni": -0.87, "Ga": -0.77}, "charges_of_unlike_sites_e": {"Ga1": -1.28, "Ga2": -0.43}, "mean_basin_volumes_Å3": {"Y": 15.8, "Ni": 17.3, "Ga": 21.4}}, "structure": {"cell": {"a": 6.872, "c": 4.206}, "sites": [["Y", "3f", 0.4038, 0, 0], ["Ni", "1a", 0, 0, 0], ["Ga", "2d", "1/3", "2/3", 0.5], ["Ga", "3g", 0.7659, 0, 0.5]], "relaxed_in": "r²SCAN", "starting_structure": "a calculated one from the Open Quantum Materials Database"}, "ground_state": {"method": "r²SCAN", "program": "our DFT code", "energy_above_hull_meV_per_atom": 12, "magnetic_order": "none"}, "run_times": {"this_property": ["Our DFT code, r²SCAN single point with Bader charges (9 atoms, 588 k-points): 37 s on 4 vCPUs (AMD EPYC)."]}}